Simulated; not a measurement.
{"material": "AuCu on ZnTe(110)", "family": "metallic compounds on III–V and II–VI semiconductors", "design": {"semiconductor": "ZnTe", "face": "(110)", "contact": "AuCu"}, "name": "AuCu on ZnTe(110)", "semiconductor": "ZnTe", "semiconductor_face": "(110)", "contact": "AuCu", "contact_structure": "relaxed from COD 9004223", "contact_space_group": "P4/mmm", "spin": "none, so any magnetic order is left out", "terminating_element": null, "segregated_element": null, "method": "Periodic cells of alternating semiconductor and contact, each with two interfaces and its own orientation of the contact, which takes the strain. The learned potential PET-MAD chose each cell's endings and arrangement. Our DFT code then relaxed all but the semiconductor's middle in r²SCAN (PAW, 480 eV). A barrier joins r²SCAN's Fermi level to the bulk's HSE06 band edges through the electrostatic potential in that middle, with spin–orbit coupling in the valence edge. It and the interface energy are means of the cell's two interfaces. The interface energy is against the bulk semiconductor and the strained contact, whose strain energy is the learned potential's, at the chemical potentials given, which are in the middle of any range that is left free, and against the pure element for any added atoms. That with no reservoir has each cell at the potentials that favour it least, of those that the two crystals allow. A relaxation has settled once its forces are under 0.12 eV/Å and the next step promises under 0.03 eV, or once they are under 0.35 eV/Å and two steps have gained under 0.03 eV.", "check_against_measurements": {"summary": "This method failed its comparison with measurements on such contacts. Against 47 published barriers of cleanly laid contacts on III–V crystals, nearly all pure metals and two on an antimony-covered face, it was 0.30 eV off (root mean square), and 0.19 eV too low on average. The difference between two contacts on one crystal was 0.22 eV off, which is worse than the 0.17 eV of predicting none, though the difference between two semiconductors under one metal did beat that. These compounds, the ordered alloys and interface energies are unchecked. So these values are this method's, and aren't known to be a real contact's.", "properties": {}}, "notes": ["every interface is clean and at 0 K; the search lets the outer 3 to 4 Å of each crystal mix, which for a reactive metal can take up most or all of the contact, as that may be only 11 Å thick", "the search is short and can miss the lowest arrangement, and the barriers have no image lowering or band bending", "the k-mesh is shifted to leave out the zone's centre, so states at a band's very edge aren't sampled; a negative barrier means that the Fermi level lies in the band, and its size is rough", "VASP supplied the band edges' small steps from the k-mesh to the true extrema, and the spin–orbit shift", "the comparison with measurements above has no II–VI crystal; in a separate one, electron barriers on ZnS, ZnTe and CdTe were nearly 0.4 eV too low"], "electron_barrier_eV": 1.18, "hole_barrier_eV": 0.78, "hse06_band_gap_eV": 1.96, "interface_energy_J_per_m2": 0.8, "interface_energy_with_no_reservoir_J_per_m2": 0.84, "values_are": "means over the cells", "cells_without_a_result": 0, "barrier_standard_error_eV": 0.07, "barrier_standard_error_is": "from the 0.14 eV by which such a contact's cells usually scatter", "chemical_potentials_against_the_elements_eV": {"Zn": -0.57, "Te": -0.57, "Au": -0.06, "Cu": -0.06}, "cells": [{"contact_face": "(001)", "contact_strains_percent": [5.9, -0.1], "area_angstrom2": 52.9, "formula": "Au30Cu24Te24Zn24", "electron_barrier_eV": 1.19, "hole_barrier_eV": 0.77, "interface_energy_J_per_m2": 0.81, "k_mesh": [4, 4, 1], "largest_force_eV_per_angstrom": 0.037, "relaxation_settled": true, "thickest_mixed_layer_angstrom": 0.0, "contact_atoms": 54, "contact_atoms_over_3.6_angstrom_from_the_semiconductors": 42, "structure_from_the_learned_potential": {"lattice_angstrom": [[0.0, 6.115, 0.0], [-8.647, 0.0, 0.0], [0.72, 3.028, 41.752]], "species": ["Cu", "Cu", "Cu", "Cu", "Cu", "Cu", "Au", "Au", "Au", "Au", "Au", "Au", "Zn", "Zn", "Te", "Te", "Te", "Te", "Zn", "Zn", "Zn", "Zn", "Te", "Te", "Te", "Te", "Zn", "Zn", "Te", "Te", "Zn", "Zn", "Te", "Te", "Zn", "Zn", "Te", "Te", "Zn", "Zn", "Te", "Te", "Zn", "Zn", "Te", "Te", "Zn", "Zn", "Te", "Te", "Zn", "Zn", "Zn", "Zn", "Te", "Te", "Te", "Te", "Zn", "Zn", "Au", "Au", "Au", "Au", "Au", "Au", "Cu", "Cu", "Cu", "Cu", "Cu", "Cu", "Au", "Au", "Au", "Au", "Au", "Au", "Cu", "Cu", "Cu", "Cu", "Cu", "Cu", "Au", "Au", "Au", "Au", "Au", "Au", "Cu", "Cu", "Cu", "Cu", "Cu", "Cu", "Au", "Au", "Au", "Au", "Au", "Au"], "cartesian_positions_angstrom": [[-5.81, 4.112, -15.97], [-2.867, 4.11, -15.97], [-0.018, 4.081, -15.911], [-5.8, 1.038, -15.879], [-2.88, 1.039, -15.88], [-0.019, 1.079, -15.845], [-4.339, 2.639, -14.376], [-4.338, 5.571, -14.34], [-7.207, 2.675, -14.251], [-7.241, 5.573, -14.257], [-1.471, 2.676, -14.246], [-1.438, 5.574, -14.256], [-0.011, 6.004, -12.006], [-4.334, 0.109, -11.844], [-6.542, 1.55, -11.806], [-2.125, 1.548, -11.804], [-4.327, 4.582, -9.769], [-0.003, 4.602, -9.758], [-6.508, 3.095, -9.648], [-2.144, 3.096, -9.648], [-4.325, 6.098, -7.574], [-0.001, 6.117, -7.569], [-6.482, 1.518, -7.552], [-2.169, 1.518, -7.552], [-4.324, 4.586, -5.405], [0.0, 4.586, -5.405], [-2.162, 3.057, -5.405], [-6.486, 3.057, -5.405], [-2.162, 1.529, -3.243], [-6.486, 1.529, -3.243], [0.0, 0.0, -3.243], [-4.324, 0.0, -3.243], [0.0, 4.586, -1.081], [-4.324, 4.586, -1.081], [-6.486, 3.057, -1.081], [-2.162, 3.057, -1.081], [-6.486, 1.529, 1.081], [-2.162, 1.529, 1.081], [-4.324, 0.0, 1.081], [0.0, 0.0, 1.081], [-4.324, 4.586, 3.243], [0.0, 4.586, 3.243], [-2.162, 3.057, 3.243], [-6.486, 3.057, 3.243], [-2.162, 1.529, 5.405], [-6.486, 1.529, 5.405], [0.0, 0.0, 5.405], [-4.324, 0.0, 5.405], [-4.329, 4.571, 7.549], [-8.642, 4.572, 7.55], [-2.161, 3.056, 7.572], [-6.486, 3.038, 7.577], [-4.302, 0.034, 9.644], [-0.019, 0.032, 9.649], [-2.161, 1.537, 9.756], [-6.486, 1.517, 9.766], [-4.275, 4.594, 11.794], [-0.047, 4.589, 11.799], [-6.482, 3.16, 11.837], [-2.166, 2.93, 12.009], [-3.599, 2.488, 14.246], [-0.751, 2.486, 14.248], [-3.629, 5.702, 14.246], [-0.722, 5.7, 14.246], [-6.499, 2.485, 14.326], [-6.5, 5.663, 14.368], [-2.177, 4.102, 15.84], [-5.04, 4.063, 15.873], [-7.959, 4.062, 15.875], [-2.176, 0.997, 15.905], [-5.03, 1.026, 15.961], [-7.969, 1.027, 15.963], [-6.498, 5.581, 17.572], [-3.61, 5.577, 17.555], [-0.741, 5.577, 17.555], [-6.498, 2.564, 17.577], [-3.606, 2.571, 17.561], [-0.748, 2.571, 17.562], [-5.046, 4.08, 19.244], [-2.18, 4.078, 19.253], [-7.951, 4.08, 19.239], [-5.045, 1.014, 19.196], [-2.181, 1.016, 19.2], [-7.952, 1.014, 19.19], [-6.5, 5.623, 20.865], [-3.617, 5.624, 20.884], [-0.734, 5.624, 20.874], [-6.499, 2.53, 20.858], [-3.618, 2.529, 20.888], [-0.734, 2.528, 20.872], [-5.072, 4.077, 22.504], [-2.168, 4.077, 22.507], [-7.939, 4.075, 22.493], [-5.075, 1.017, 22.553], [-2.167, 1.017, 22.556], [-7.938, 1.018, 22.547], [-6.506, 5.576, 24.191], [-3.619, 5.581, 24.172], [-0.728, 5.576, 24.187], [-6.513, 2.572, 24.188], [-3.619, 2.564, 24.172], [-0.723, 2.571, 24.187]]}, "structure_relaxed_in_r2scan": {"lattice_angstrom": [[0.0, 6.115, 0.0], [-8.647, 0.0, 0.0], [0.697, 3.051, 41.859]], "species": ["Cu", "Cu", "Cu", "Cu", "Cu", "Cu", "Au", "Au", "Au", "Au", "Au", "Au", "Zn", "Zn", "Te", "Te", "Te", "Te", "Zn", "Zn", "Zn", "Zn", "Te", "Te", "Te", "Te", "Zn", "Zn", "Te", "Te", "Zn", "Zn", "Te", "Te", "Zn", "Zn", "Te", "Te", "Zn", "Zn", "Te", "Te", "Zn", "Zn", "Te", "Te", "Zn", "Zn", "Te", "Te", "Zn", "Zn", "Zn", "Zn", "Te", "Te", "Te", "Te", "Zn", "Zn", "Au", "Au", "Au", "Au", "Au", "Au", "Cu", "Cu", "Cu", "Cu", "Cu", "Cu", "Au", "Au", "Au", "Au", "Au", "Au", "Cu", "Cu", "Cu", "Cu", "Cu", "Cu", "Au", "Au", "Au", "Au", "Au", "Au", "Cu", "Cu", "Cu", "Cu", "Cu", "Cu", "Au", "Au", "Au", "Au", "Au", "Au"], "cartesian_positions_angstrom": [[-5.829, 4.097, -15.971], [-2.826, 4.102, -15.973], [-0.001, 4.064, -15.897], [-5.81, 0.994, -15.864], [-2.841, 0.99, -15.865], [-0.004, 1.036, -15.82], [-4.328, 2.595, -14.396], [-4.331, 5.524, -14.348], [-7.193, 2.638, -14.239], [-7.214, 5.536, -14.204], [-1.462, 2.639, -14.239], [-1.436, 5.537, -14.21], [-0.016, 6.028, -12.012], [-4.348, 0.165, -11.895], [-6.573, 1.574, -11.775], [-2.117, 1.57, -11.782], [-4.333, 4.612, -9.79], [-0.01, 4.616, -9.745], [-6.509, 3.121, -9.644], [-2.157, 3.117, -9.648], [-4.327, 6.101, -7.59], [-0.004, 6.133, -7.573], [-6.48, 1.527, -7.546], [-2.175, 1.527, -7.546], [-4.324, 4.586, -5.405], [0.0, 4.586, -5.405], [-2.162, 3.057, -5.405], [-6.486, 3.057, -5.405], [-2.162, 1.529, -3.243], [-6.486, 1.529, -3.243], [0.0, 0.0, -3.243], [-4.324, 0.0, -3.243], [0.0, 4.586, -1.081], [-4.324, 4.586, -1.081], [-6.486, 3.057, -1.081], [-2.162, 3.057, -1.081], [-6.486, 1.529, 1.081], [-2.162, 1.529, 1.081], [-4.324, 0.0, 1.081], [0.0, 0.0, 1.081], [-4.324, 4.586, 3.243], [0.0, 4.586, 3.243], [-2.162, 3.057, 3.243], [-6.486, 3.057, 3.243], [-2.162, 1.529, 5.405], [-6.486, 1.529, 5.405], [0.0, 0.0, 5.405], [-4.324, 0.0, 5.405], [-4.33, 4.58, 7.539], [-8.636, 4.581, 7.54], [-2.159, 3.075, 7.567], [-6.484, 3.043, 7.585], [-4.304, 0.062, 9.63], [-0.006, 0.056, 9.637], [-2.153, 1.55, 9.73], [-6.48, 1.548, 9.778], [-4.24, 4.621, 11.75], [-0.052, 4.618, 11.762], [-6.466, 3.218, 11.873], [-2.154, 2.959, 11.99], [-3.616, 2.461, 14.166], [-0.743, 2.462, 14.179], [-3.636, 5.681, 14.21], [-0.72, 5.681, 14.214], [-6.496, 2.447, 14.313], [-6.5, 5.635, 14.356], [-2.177, 4.071, 15.779], [-5.019, 4.034, 15.823], [-7.982, 4.029, 15.825], [-2.181, 0.999, 15.86], [-5.0, 1.026, 15.932], [-7.996, 1.032, 15.935], [-6.503, 5.563, 17.513], [-3.61, 5.556, 17.515], [-0.745, 5.559, 17.512], [-6.502, 2.563, 17.581], [-3.608, 2.576, 17.558], [-0.746, 2.573, 17.563], [-5.05, 4.087, 19.238], [-2.179, 4.08, 19.253], [-7.956, 4.082, 19.238], [-5.042, 0.992, 19.171], [-2.187, 0.999, 19.175], [-7.954, 0.996, 19.172], [-6.506, 5.623, 20.883], [-3.619, 5.623, 20.921], [-0.739, 5.626, 20.902], [-6.5, 2.518, 20.888], [-3.626, 2.518, 20.907], [-0.739, 2.513, 20.898], [-5.075, 4.085, 22.565], [-2.171, 4.08, 22.564], [-7.946, 4.077, 22.548], [-5.083, 1.0, 22.63], [-2.172, 1.004, 22.629], [-7.938, 1.008, 22.626], [-6.516, 5.563, 24.288], [-3.624, 5.57, 24.293], [-0.735, 5.566, 24.29], [-6.519, 2.581, 24.253], [-3.625, 2.568, 24.231], [-0.733, 2.578, 24.249]]}}, {"contact_face": "(101)", "contact_strains_percent": [5.9, -4.5], "area_angstrom2": 52.9, "formula": "Au28Cu28Te24Zn24", "electron_barrier_eV": 1.1, "hole_barrier_eV": 0.86, "interface_energy_J_per_m2": 0.75, "k_mesh": [4, 4, 1], "largest_force_eV_per_angstrom": 0.038, "relaxation_settled": true, "thickest_mixed_layer_angstrom": 0.0, "contact_atoms": 56, "contact_atoms_over_3.6_angstrom_from_the_semiconductors": 40, "structure_from_the_learned_potential": {"lattice_angstrom": [[4.324, 6.115, 0.0], [-4.324, 6.115, 0.0], [-1.492, -3.068, 41.444]], "species": ["Cu", "Cu", "Cu", "Cu", "Au", "Au", "Au", "Au", "Au", "Au", "Au", "Au", "Cu", "Cu", "Cu", "Cu", "Zn", "Zn", "Te", "Te", "Te", "Te", "Zn", "Zn", "Zn", "Zn", "Te", "Te", "Te", "Te", "Zn", "Zn", "Te", "Te", "Zn", "Zn", "Te", "Te", "Zn", "Zn", "Te", "Te", "Zn", "Zn", "Te", "Te", "Zn", "Zn", "Te", "Te", "Zn", "Zn", "Te", "Te", "Zn", "Zn", "Zn", "Zn", "Te", "Te", "Te", "Te", "Zn", "Zn", "Cu", "Cu", "Cu", "Cu", "Au", "Au", "Au", "Au", "Au", "Au", "Au", "Au", "Cu", "Cu", "Cu", "Cu", "Au", "Au", "Au", "Au", "Cu", "Cu", "Cu", "Cu", "Au", "Au", "Au", "Au", "Cu", "Cu", "Cu", "Cu", "Au", "Au", "Au", "Au", "Cu", "Cu", "Cu", "Cu"], "cartesian_positions_angstrom": [[-0.006, 11.962, -16.382], [-0.006, 5.847, -16.383], [-0.007, 8.97, -16.367], [-0.007, 2.856, -16.367], [2.158, 7.408, -16.353], [-2.166, 7.407, -16.353], [2.154, 4.332, -16.322], [-2.17, 4.332, -16.322], [0.037, 1.298, -14.304], [0.037, 7.412, -14.304], [0.038, 10.478, -14.078], [0.038, 4.365, -14.078], [2.2, 8.997, -14.102], [-2.124, 8.997, -14.102], [-2.122, 5.828, -14.123], [2.203, 5.828, -14.124], [-0.026, 5.968, -12.02], [-0.026, 12.082, -12.021], [2.147, 7.67, -11.832], [-2.178, 7.67, -11.832], [0.0, 4.585, -9.764], [-0.0, 10.699, -9.764], [-2.159, 3.086, -9.641], [2.164, 3.086, -9.641], [0.0, 6.105, -7.569], [0.0, 12.22, -7.569], [-2.162, 7.625, -7.552], [2.162, 7.626, -7.552], [0.0, 10.701, -5.405], [0.0, 4.586, -5.405], [2.162, 3.057, -5.405], [-2.162, 3.057, -5.405], [-2.162, 7.643, -3.243], [2.162, 7.643, -3.243], [-4.324, 6.115, -3.243], [0.0, 6.115, -3.243], [0.0, 10.701, -1.081], [0.0, 4.586, -1.081], [-2.162, 9.172, -1.081], [-2.162, 3.057, -1.081], [-2.162, 7.643, 1.081], [2.162, 7.643, 1.081], [-4.324, 6.115, 1.081], [0.0, 6.115, 1.081], [0.0, 10.701, 3.243], [0.0, 4.586, 3.243], [-2.162, 9.172, 3.243], [-2.162, 3.057, 3.243], [-2.162, 7.643, 5.405], [2.162, 7.643, 5.405], [-4.324, 6.115, 5.405], [0.0, 6.115, 5.405], [0.004, 10.682, 7.554], [0.005, 4.567, 7.553], [-2.157, 9.162, 7.57], [2.167, 9.163, 7.569], [-4.309, 6.141, 9.644], [0.015, 6.14, 9.643], [-2.15, 7.638, 9.76], [2.173, 7.638, 9.758], [-0.001, 10.714, 11.829], [-0.002, 4.599, 11.829], [2.14, 9.007, 12.021], [-2.184, 9.007, 12.021], [-4.192, 5.932, 14.094], [0.132, 5.931, 14.094], [0.14, 2.756, 14.114], [0.14, 8.871, 14.114], [2.296, 7.408, 14.075], [-2.028, 7.409, 14.075], [-2.02, 4.345, 14.293], [2.304, 4.344, 14.294], [0.178, 1.263, 16.317], [0.178, 7.377, 16.317], [0.185, 4.338, 16.34], [0.185, 10.452, 16.34], [-1.983, 5.899, 16.36], [2.34, 5.899, 16.36], [-1.983, 8.895, 16.376], [-1.983, 2.78, 16.375], [-1.847, 7.394, 18.542], [2.478, 4.339, 18.537], [2.477, 7.394, 18.542], [-1.846, 4.339, 18.537], [0.313, 2.802, 18.51], [0.313, 5.867, 18.524], [0.313, 8.917, 18.509], [-4.011, 5.867, 18.525], [0.433, 1.283, 20.718], [0.434, 4.333, 20.718], [0.433, 7.398, 20.718], [0.434, 10.447, 20.718], [-1.729, 2.809, 20.718], [-1.729, 5.864, 20.718], [-1.729, 8.924, 20.719], [2.595, 5.864, 20.718], [2.707, 7.394, 22.894], [-1.616, 4.34, 22.898], [-1.617, 7.394, 22.894], [-1.616, 10.454, 22.899], [0.546, 8.916, 22.928], [-3.777, 5.869, 22.912], [0.546, 2.801, 22.928], [0.546, 5.869, 22.912]]}, "structure_relaxed_in_r2scan": {"lattice_angstrom": [[4.324, 6.115, 0.0], [-4.324, 6.115, 0.0], [-1.292, -3.066, 41.444]], "species": ["Cu", "Cu", "Cu", "Cu", "Au", "Au", "Au", "Au", "Au", "Au", "Au", "Au", "Cu", "Cu", "Cu", "Cu", "Zn", "Zn", "Te", "Te", "Te", "Te", "Zn", "Zn", "Zn", "Zn", "Te", "Te", "Te", "Te", "Zn", "Zn", "Te", "Te", "Zn", "Zn", "Te", "Te", "Zn", "Zn", "Te", "Te", "Zn", "Zn", "Te", "Te", "Zn", "Zn", "Te", "Te", "Zn", "Zn", "Te", "Te", "Zn", "Zn", "Zn", "Zn", "Te", "Te", "Te", "Te", "Zn", "Zn", "Cu", "Cu", "Cu", "Cu", "Au", "Au", "Au", "Au", "Au", "Au", "Au", "Au", "Cu", "Cu", "Cu", "Cu", "Au", "Au", "Au", "Au", "Cu", "Cu", "Cu", "Cu", "Au", "Au", "Au", "Au", "Cu", "Cu", "Cu", "Cu", "Au", "Au", "Au", "Au", "Cu", "Cu", "Cu", "Cu"], "cartesian_positions_angstrom": [[-0.028, 11.96, -16.396], [-0.028, 5.845, -16.396], [-0.026, 8.963, -16.384], [-0.026, 2.848, -16.384], [2.133, 7.409, -16.321], [-2.19, 7.409, -16.321], [2.13, 4.334, -16.305], [-2.194, 4.334, -16.305], [0.028, 1.306, -14.32], [0.028, 7.42, -14.32], [0.04, 10.479, -14.1], [0.04, 4.364, -14.1], [2.198, 8.991, -14.058], [-2.126, 8.991, -14.059], [-2.126, 5.836, -14.095], [2.198, 5.836, -14.095], [0.035, 5.961, -12.049], [0.035, 12.076, -12.049], [2.201, 7.648, -11.8], [-2.123, 7.648, -11.8], [0.016, 4.592, -9.763], [0.016, 10.707, -9.763], [-2.146, 3.089, -9.653], [2.177, 3.089, -9.653], [0.007, 6.106, -7.584], [0.007, 12.22, -7.584], [-2.155, 7.634, -7.544], [2.169, 7.634, -7.544], [0.0, 10.701, -5.405], [0.0, 4.586, -5.405], [2.162, 3.057, -5.405], [-2.162, 3.057, -5.405], [-2.162, 7.643, -3.243], [2.162, 7.643, -3.243], [-4.324, 6.115, -3.243], [0.0, 6.115, -3.243], [0.0, 10.701, -1.081], [0.0, 4.586, -1.081], [-2.162, 9.172, -1.081], [-2.162, 3.057, -1.081], [-2.162, 7.643, 1.081], [2.162, 7.643, 1.081], [-4.324, 6.115, 1.081], [0.0, 6.115, 1.081], [0.0, 10.701, 3.243], [0.0, 4.586, 3.243], [-2.162, 9.172, 3.243], [-2.162, 3.057, 3.243], [-2.162, 7.643, 5.405], [2.162, 7.643, 5.405], [-4.324, 6.115, 5.405], [0.0, 6.115, 5.405], [-0.006, 10.689, 7.544], [-0.006, 4.574, 7.544], [-2.168, 9.162, 7.585], [2.156, 9.162, 7.584], [-4.333, 6.143, 9.654], [-0.01, 6.143, 9.654], [-2.174, 7.645, 9.761], [2.15, 7.645, 9.761], [-0.051, 10.695, 11.797], [-0.052, 4.58, 11.797], [2.092, 9.005, 12.049], [-2.232, 9.005, 12.049], [-4.19, 5.926, 14.05], [0.134, 5.926, 14.05], [0.144, 2.768, 14.091], [0.144, 8.883, 14.09], [2.294, 7.412, 14.094], [-2.03, 7.412, 14.094], [-2.024, 4.354, 14.308], [2.3, 4.354, 14.308], [0.156, 1.266, 16.301], [0.156, 7.381, 16.301], [0.164, 4.344, 16.312], [0.164, 10.458, 16.312], [-2.006, 5.894, 16.374], [2.318, 5.894, 16.374], [-2.001, 8.895, 16.386], [-2.001, 2.781, 16.386], [-1.868, 7.387, 18.531], [2.474, 4.338, 18.563], [2.456, 7.387, 18.531], [-1.85, 4.338, 18.563], [0.308, 2.81, 18.486], [0.303, 5.867, 18.524], [0.308, 8.924, 18.485], [-4.02, 5.867, 18.524], [0.437, 1.294, 20.719], [0.437, 4.323, 20.716], [0.437, 7.409, 20.719], [0.437, 10.438, 20.716], [-1.726, 2.786, 20.717], [-1.726, 5.883, 20.718], [-1.726, 8.9, 20.718], [2.598, 5.883, 20.718], [2.769, 7.387, 22.904], [-1.57, 4.338, 22.871], [-1.555, 7.388, 22.904], [-1.57, 10.453, 22.871], [0.594, 8.925, 22.951], [-3.727, 5.867, 22.914], [0.593, 2.81, 22.951], [0.596, 5.867, 22.914]]}}, {"contact_face": "(001)", "contact_strains_percent": [0.5, -5.3], "area_angstrom2": 79.3, "formula": "Au50Cu40Te36Zn36", "electron_barrier_eV": 1.17, "hole_barrier_eV": 0.79, "interface_energy_J_per_m2": 0.76, "k_mesh": [4, 2, 1], "largest_force_eV_per_angstrom": 0.027, "relaxation_settled": true, "thickest_mixed_layer_angstrom": 0.0, "contact_atoms": 90, "contact_atoms_over_3.6_angstrom_from_the_semiconductors": 74, "structure_from_the_learned_potential": {"lattice_angstrom": [[0.0, 6.115, 0.0], [-12.971, 0.0, 0.0], [5.193, -0.637, 43.253]], "species": ["Cu", "Cu", "Cu", "Cu", "Cu", "Cu", "Cu", "Cu", "Cu", "Cu", "Au", "Au", "Au", "Au", "Au", "Au", "Au", "Au", "Au", "Au", "Zn", "Zn", "Zn", "Te", "Te", "Te", "Te", "Te", "Te", "Zn", "Zn", "Zn", "Zn", "Zn", "Zn", "Te", "Te", "Te", "Te", "Te", "Te", "Zn", "Zn", "Zn", "Te", "Te", "Te", "Zn", "Zn", "Zn", "Te", "Te", "Te", "Zn", "Zn", "Zn", "Te", "Te", "Te", "Zn", "Zn", "Zn", "Te", "Te", "Te", "Zn", "Zn", "Zn", "Te", "Te", "Te", "Zn", "Zn", "Zn", "Te", "Te", "Te", "Zn", "Zn", "Zn", "Zn", "Zn", "Zn", "Te", "Te", "Te", "Te", "Te", "Te", "Zn", "Zn", "Zn", "Au", "Au", "Au", "Au", "Au", "Au", "Au", "Au", "Au", "Au", "Cu", "Cu", "Cu", "Cu", "Cu", "Cu", "Cu", "Cu", "Cu", "Cu", "Au", "Au", "Au", "Au", "Au", "Au", "Au", "Au", "Au", "Au", "Cu", "Cu", "Cu", "Cu", "Cu", "Cu", "Cu", "Cu", "Cu", "Cu", "Au", "Au", "Au", "Au", "Au", "Au", "Au", "Au", "Au", "Au", "Cu", "Cu", "Cu", "Cu", "Cu", "Cu", "Cu", "Cu", "Cu", "Cu", "Au", "Au", "Au", "Au", "Au", "Au", "Au", "Au", "Au", "Au"], "cartesian_positions_angstrom": [[-2.643, 2.479, -16.137], [-1.347, 0.052, -16.128], [-5.263, 1.252, -16.142], [-3.964, 4.932, -16.14], [-6.563, 3.742, -16.133], [-7.816, 0.031, -16.122], [-10.454, 4.842, -16.102], [-9.113, 2.539, -16.113], [-0.006, 3.662, -16.104], [-11.778, 1.299, -16.099], [-9.781, 0.615, -14.439], [-3.36, 0.612, -14.375], [-4.567, 3.12, -14.384], [-7.191, 1.933, -14.37], [-1.99, 4.32, -14.361], [-12.412, 5.507, -14.309], [-0.693, 1.886, -14.312], [-5.898, 5.511, -14.267], [-11.034, 3.125, -14.214], [-8.46, 4.361, -14.198], [-8.627, 6.016, -12.057], [-4.379, 6.085, -11.98], [-12.952, 0.066, -11.813], [-2.165, 1.541, -11.803], [-10.794, 1.588, -11.801], [-6.513, 1.512, -11.713], [-8.658, 4.611, -9.784], [-4.332, 4.593, -9.787], [-12.965, 4.558, -9.739], [-2.182, 3.103, -9.656], [-6.504, 3.122, -9.618], [-10.778, 3.094, -9.616], [-4.322, 6.103, -7.582], [-8.645, 6.108, -7.576], [-0.007, 6.103, -7.57], [-2.164, 1.519, -7.56], [-6.484, 1.519, -7.545], [-10.813, 1.506, -7.542], [0.0, 4.586, -5.405], [-8.647, 4.586, -5.405], [-4.324, 4.586, -5.405], [-10.809, 3.057, -5.405], [-6.486, 3.057, -5.405], [-2.162, 3.057, -5.405], [-10.809, 1.529, -3.243], [-6.486, 1.529, -3.243], [-2.162, 1.529, -3.243], [-8.647, 0.0, -3.243], [-4.324, 0.0, -3.243], [0.0, 0.0, -3.243], [-8.647, 4.586, -1.081], [-4.324, 4.586, -1.081], [0.0, 4.586, -1.081], [-6.486, 3.057, -1.081], [-2.162, 3.057, -1.081], [-10.809, 3.057, -1.081], [-6.486, 1.529, 1.081], [-2.162, 1.529, 1.081], [-10.809, 1.529, 1.081], [-4.324, 0.0, 1.081], [0.0, 0.0, 1.081], [-8.647, 0.0, 1.081], [-4.324, 4.586, 3.243], [0.0, 4.586, 3.243], [-8.647, 4.586, 3.243], [-2.162, 3.057, 3.243], [-10.809, 3.057, 3.243], [-6.486, 3.057, 3.243], [-2.162, 1.529, 5.405], [-10.809, 1.529, 5.405], [-6.486, 1.529, 5.405], [0.0, 0.0, 5.405], [-8.647, 0.0, 5.405], [-4.324, 0.0, 5.405], [-4.325, 4.56, 7.54], [-12.967, 4.573, 7.542], [-8.648, 4.572, 7.557], [-6.49, 3.04, 7.573], [-2.157, 3.048, 7.579], [-10.806, 3.043, 7.584], [-0.014, 0.056, 9.619], [-4.288, 0.033, 9.616], [-8.662, 0.038, 9.657], [-6.475, 1.493, 9.738], [-10.812, 1.525, 9.781], [-2.167, 1.546, 9.78], [-0.014, 4.555, 11.711], [-4.294, 4.633, 11.795], [-8.649, 4.581, 11.8], [-6.456, 3.121, 11.807], [-10.859, 3.0, 11.984], [-2.125, 2.944, 12.059], [-1.979, 1.278, 14.188], [-4.553, 0.046, 14.207], [-12.389, 2.428, 14.256], [-5.931, 2.427, 14.297], [-7.18, 4.922, 14.304], [-8.48, 1.24, 14.351], [-9.848, 3.649, 14.369], [-0.71, 4.966, 14.361], [-11.056, 0.04, 14.375], [-3.3, 3.649, 14.427], [-5.292, 4.333, 16.09], [-6.493, 0.584, 16.097], [-3.97, 1.763, 16.094], [-2.629, 5.573, 16.104], [-1.332, 3.064, 16.112], [-7.834, 3.087, 16.119], [-0.083, 0.662, 16.125], [-10.45, 1.854, 16.132], [-11.751, 4.287, 16.133], [-9.13, 5.513, 16.13], [-8.478, 1.24, 17.95], [-7.194, 4.904, 17.97], [-5.896, 2.453, 17.927], [-11.08, 6.135, 17.965], [-9.788, 3.682, 17.956], [-2.006, 1.246, 17.968], [-0.71, 4.912, 17.948], [-12.385, 2.463, 17.97], [-4.592, 6.12, 17.972], [-3.317, 3.674, 17.894], [-9.137, 5.518, 19.793], [-7.834, 3.068, 19.794], [-6.538, 0.63, 19.79], [-11.736, 4.301, 19.795], [-10.43, 1.853, 19.794], [-2.656, 5.494, 19.78], [-1.373, 3.089, 19.788], [-0.062, 0.619, 19.794], [-5.241, 4.278, 19.786], [-3.951, 1.862, 19.785], [-8.483, 1.237, 21.623], [-7.186, 4.905, 21.623], [-5.89, 2.457, 21.631], [-11.081, 6.131, 21.623], [-9.783, 3.683, 21.625], [-2.007, 1.234, 21.608], [-0.71, 4.905, 21.633], [-12.382, 2.461, 21.617], [-4.596, 6.126, 21.613], [-3.303, 3.679, 21.638], [-9.129, 5.514, 23.452], [-7.833, 3.074, 23.457], [-6.534, 0.61, 23.462], [-11.726, 4.296, 23.45], [-10.432, 1.848, 23.452], [-2.667, 5.533, 23.459], [-1.358, 3.062, 23.45], [-0.059, 0.63, 23.45], [-5.245, 4.305, 23.462], [-3.949, 1.826, 23.466], [-8.487, 1.232, 25.276], [-7.188, 4.896, 25.32], [-5.885, 2.449, 25.275], [-11.08, 6.125, 25.292], [-9.771, 3.683, 25.296], [-2.002, 1.241, 25.297], [-0.706, 4.906, 25.276], [-12.371, 2.464, 25.279], [-4.61, 6.118, 25.351], [-3.298, 3.69, 25.279]]}, "structure_relaxed_in_r2scan": {"lattice_angstrom": [[0.0, 6.115, 0.0], [-12.971, 0.0, 0.0], [5.193, -0.614, 43.265]], "species": ["Cu", "Cu", "Cu", "Cu", "Cu", "Cu", "Cu", "Cu", "Cu", "Cu", "Au", "Au", "Au", "Au", "Au", "Au", "Au", "Au", "Au", "Au", "Zn", "Zn", "Zn", "Te", "Te", "Te", "Te", "Te", "Te", "Zn", "Zn", "Zn", "Zn", "Zn", "Zn", "Te", "Te", "Te", "Te", "Te", "Te", "Zn", "Zn", "Zn", "Te", "Te", "Te", "Zn", "Zn", "Zn", "Te", "Te", "Te", "Zn", "Zn", "Zn", "Te", "Te", "Te", "Zn", "Zn", "Zn", "Te", "Te", "Te", "Zn", "Zn", "Zn", "Te", "Te", "Te", "Zn", "Zn", "Zn", "Te", "Te", "Te", "Zn", "Zn", "Zn", "Zn", "Zn", "Zn", "Te", "Te", "Te", "Te", "Te", "Te", "Zn", "Zn", "Zn", "Au", "Au", "Au", "Au", "Au", "Au", "Au", "Au", "Au", "Au", "Cu", "Cu", "Cu", "Cu", "Cu", "Cu", "Cu", "Cu", "Cu", "Cu", "Au", "Au", "Au", "Au", "Au", "Au", "Au", "Au", "Au", "Au", "Cu", "Cu", "Cu", "Cu", "Cu", "Cu", "Cu", "Cu", "Cu", "Cu", "Au", "Au", "Au", "Au", "Au", "Au", "Au", "Au", "Au", "Au", "Cu", "Cu", "Cu", "Cu", "Cu", "Cu", "Cu", "Cu", "Cu", "Cu", "Au", "Au", "Au", "Au", "Au", "Au", "Au", "Au", "Au", "Au"], "cartesian_positions_angstrom": [[-2.632, 2.449, -16.162], [-1.335, 0.054, -16.148], [-5.264, 1.239, -16.162], [-3.958, 4.926, -16.159], [-6.586, 3.724, -16.154], [-7.786, 0.022, -16.111], [-10.462, 4.826, -16.104], [-9.101, 2.536, -16.11], [-0.0, 3.649, -16.119], [-11.77, 1.278, -16.102], [-9.772, 0.614, -14.436], [-3.347, 0.601, -14.378], [-4.564, 3.094, -14.404], [-7.166, 1.937, -14.339], [-1.993, 4.308, -14.373], [-12.417, 5.492, -14.303], [-0.691, 1.878, -14.3], [-5.875, 5.495, -14.268], [-11.046, 3.106, -14.195], [-8.459, 4.358, -14.189], [-8.671, 6.018, -12.067], [-4.392, 6.094, -12.005], [-12.953, 0.08, -11.841], [-2.169, 1.538, -11.77], [-10.806, 1.607, -11.764], [-6.546, 1.477, -11.68], [-8.666, 4.62, -9.767], [-4.331, 4.601, -9.786], [-12.966, 4.578, -9.741], [-2.176, 3.111, -9.651], [-6.51, 3.132, -9.635], [-10.785, 3.105, -9.607], [-4.328, 6.108, -7.594], [-8.644, 6.12, -7.58], [-0.011, 6.109, -7.58], [-2.168, 1.523, -7.548], [-6.485, 1.53, -7.543], [-10.815, 1.511, -7.529], [0.0, 4.586, -5.405], [-8.647, 4.586, -5.405], [-4.324, 4.586, -5.405], [-10.809, 3.057, -5.405], [-6.486, 3.057, -5.405], [-2.162, 3.057, -5.405], [-10.809, 1.529, -3.243], [-6.486, 1.529, -3.243], [-2.162, 1.529, -3.243], [-8.647, 0.0, -3.243], [-4.324, 0.0, -3.243], [0.0, 0.0, -3.243], [-8.647, 4.586, -1.081], [-4.324, 4.586, -1.081], [0.0, 4.586, -1.081], [-6.486, 3.057, -1.081], [-2.162, 3.057, -1.081], [-10.809, 3.057, -1.081], [-6.486, 1.529, 1.081], [-2.162, 1.529, 1.081], [-10.809, 1.529, 1.081], [-4.324, 0.0, 1.081], [0.0, 0.0, 1.081], [-8.647, 0.0, 1.081], [-4.324, 4.586, 3.243], [0.0, 4.586, 3.243], [-8.647, 4.586, 3.243], [-2.162, 3.057, 3.243], [-10.809, 3.057, 3.243], [-6.486, 3.057, 3.243], [-2.162, 1.529, 5.405], [-10.809, 1.529, 5.405], [-6.486, 1.529, 5.405], [0.0, 0.0, 5.405], [-8.647, 0.0, 5.405], [-4.324, 0.0, 5.405], [-4.33, 4.56, 7.528], [-12.97, 4.577, 7.538], [-8.652, 4.572, 7.548], [-6.496, 3.042, 7.583], [-2.159, 3.054, 7.583], [-10.812, 3.044, 7.595], [-0.024, 0.054, 9.634], [-4.3, 0.03, 9.613], [-8.664, 0.037, 9.656], [-6.482, 1.501, 9.741], [-10.819, 1.526, 9.783], [-2.179, 1.542, 9.764], [-0.062, 4.514, 11.68], [-4.321, 4.631, 11.764], [-8.662, 4.569, 11.774], [-6.473, 3.11, 11.841], [-10.885, 3.003, 12.005], [-2.182, 2.933, 12.062], [-1.974, 1.284, 14.18], [-4.555, 0.034, 14.186], [-12.363, 2.424, 14.267], [-5.928, 2.419, 14.306], [-7.174, 4.918, 14.297], [-8.476, 1.236, 14.356], [-9.833, 3.646, 14.371], [-0.678, 4.978, 14.338], [-11.051, 0.026, 14.395], [-3.281, 3.659, 14.434], [-5.278, 4.327, 16.098], [-6.486, 0.575, 16.108], [-3.972, 1.756, 16.094], [-2.613, 5.578, 16.106], [-1.297, 3.069, 16.112], [-7.825, 3.097, 16.139], [-0.1, 0.657, 16.148], [-10.442, 1.855, 16.152], [-11.75, 4.283, 16.157], [-9.115, 5.501, 16.152], [-8.469, 1.243, 17.965], [-7.181, 4.908, 17.983], [-5.889, 2.452, 17.946], [-11.076, 6.134, 17.976], [-9.781, 3.68, 17.978], [-2.008, 1.248, 17.988], [-0.708, 4.909, 17.964], [-12.386, 2.455, 17.99], [-4.577, 6.122, 17.975], [-3.313, 3.671, 17.892], [-9.132, 5.518, 19.8], [-7.821, 3.072, 19.803], [-6.538, 0.63, 19.793], [-11.729, 4.299, 19.803], [-10.43, 1.853, 19.801], [-2.651, 5.484, 19.785], [-1.372, 3.096, 19.793], [-0.058, 0.612, 19.81], [-5.227, 4.281, 19.786], [-3.944, 1.871, 19.798], [-8.48, 1.24, 21.626], [-7.178, 4.908, 21.633], [-5.887, 2.462, 21.625], [-11.077, 6.129, 21.629], [-9.779, 3.685, 21.627], [-2.006, 1.235, 21.605], [-0.707, 4.905, 21.646], [-12.38, 2.46, 21.618], [-4.592, 6.132, 21.613], [-3.298, 3.684, 21.653], [-9.117, 5.518, 23.448], [-7.831, 3.078, 23.461], [-6.519, 0.621, 23.463], [-11.723, 4.293, 23.453], [-10.43, 1.857, 23.453], [-2.666, 5.541, 23.462], [-1.356, 3.054, 23.452], [-0.057, 0.64, 23.456], [-5.241, 4.31, 23.459], [-3.95, 1.828, 23.475], [-8.479, 1.24, 25.272], [-7.177, 4.905, 25.3], [-5.876, 2.456, 25.283], [-11.078, 6.129, 25.27], [-9.764, 3.694, 25.294], [-2.007, 1.24, 25.295], [-0.708, 4.909, 25.271], [-12.37, 2.47, 25.28], [-4.607, 6.124, 25.371], [-3.296, 3.702, 25.268]]}}, {"contact_face": "(100)", "contact_strains_percent": [5.9, -7.0], "area_angstrom2": 79.3, "formula": "Au44Cu32Te39Zn39", "electron_barrier_eV": 1.25, "hole_barrier_eV": 0.71, "interface_energy_J_per_m2": 0.86, "k_mesh": [4, 2, 1], "largest_force_eV_per_angstrom": 0.048, "relaxation_settled": true, "thickest_mixed_layer_angstrom": 0.0, "contact_atoms": 76, "contact_atoms_over_3.6_angstrom_from_the_semiconductors": 56, "structure_from_the_learned_potential": {"lattice_angstrom": [[0.0, 6.115, 0.0], [-12.971, 0.0, 0.0], [-1.072, -0.017, 42.746]], "species": ["Au", "Au", "Au", "Au", "Au", "Au", "Au", "Au", "Cu", "Cu", "Cu", "Cu", "Cu", "Cu", "Cu", "Cu", "Au", "Au", "Au", "Au", "Au", "Au", "Au", "Au", "Au", "Au", "Zn", "Zn", "Zn", "Te", "Te", "Te", "Te", "Zn", "Te", "Te", "Zn", "Zn", "Zn", "Te", "Te", "Te", "Zn", "Zn", "Te", "Zn", "Zn", "Zn", "Te", "Te", "Te", "Te", "Te", "Zn", "Zn", "Zn", "Te", "Te", "Te", "Zn", "Zn", "Zn", "Te", "Te", "Te", "Zn", "Zn", "Zn", "Te", "Te", "Te", "Zn", "Zn", "Zn", "Te", "Te", "Te", "Zn", "Zn", "Zn", "Te", "Te", "Te", "Zn", "Zn", "Zn", "Te", "Te", "Zn", "Zn", "Te", "Zn", "Zn", "Zn", "Zn", "Te", "Te", "Te", "Te", "Te", "Te", "Zn", "Zn", "Zn", "Au", "Au", "Au", "Au", "Au", "Au", "Au", "Au", "Au", "Au", "Cu", "Cu", "Cu", "Cu", "Cu", "Cu", "Cu", "Cu", "Au", "Au", "Au", "Au", "Au", "Au", "Au", "Au", "Cu", "Cu", "Cu", "Cu", "Cu", "Cu", "Cu", "Cu", "Au", "Au", "Au", "Au", "Au", "Au", "Au", "Au", "Cu", "Cu", "Cu", "Cu", "Cu", "Cu", "Cu", "Cu"], "cartesian_positions_angstrom": [[-10.32, 2.197, -19.542], [-6.979, 2.198, -19.54], [-0.489, 2.195, -19.517], [-3.858, 2.195, -19.512], [-10.316, 5.273, -19.504], [-3.856, 5.273, -19.495], [-0.485, 5.272, -19.496], [-6.987, 5.273, -19.502], [-2.172, 3.738, -18.166], [-8.653, 3.692, -18.157], [-2.17, 0.663, -18.131], [-8.652, 0.713, -18.128], [-11.896, 3.71, -17.986], [-5.415, 3.721, -17.977], [-11.886, 0.707, -17.924], [-5.426, 0.696, -17.916], [-0.654, 5.237, -16.616], [-10.146, 5.224, -16.617], [-3.673, 5.239, -16.606], [-7.176, 5.224, -16.606], [-10.164, 2.252, -16.58], [-7.14, 2.254, -16.58], [-3.596, 2.228, -16.554], [-0.743, 2.23, -16.556], [-5.459, 0.758, -15.082], [-11.852, 0.762, -15.085], [-2.167, 2.855, -14.403], [-10.811, 2.975, -14.133], [-6.5, 2.972, -14.13], [-8.654, 4.589, -14.083], [-4.332, 4.553, -13.934], [-12.978, 4.558, -13.935], [-2.165, 1.588, -12.004], [-8.65, 6.1, -11.871], [-10.793, 1.525, -11.873], [-6.509, 1.525, -11.872], [-0.029, 0.075, -11.808], [-4.3, 0.074, -11.81], [-2.163, 3.065, -9.775], [-8.649, 4.585, -9.718], [-12.979, 4.593, -9.713], [-4.32, 4.593, -9.714], [-10.812, 3.073, -9.708], [-6.486, 3.074, -9.708], [-2.163, 1.544, -7.597], [-8.648, 6.121, -7.556], [-0.01, 6.122, -7.552], [-4.314, 6.122, -7.552], [-10.814, 1.527, -7.567], [-6.483, 1.528, -7.567], [0.0, 4.586, -5.405], [-8.647, 4.586, -5.405], [-4.324, 4.586, -5.405], [-10.809, 3.057, -5.405], [-6.486, 3.057, -5.405], [-2.162, 3.057, -5.405], [-10.809, 1.529, -3.243], [-6.486, 1.529, -3.243], [-2.162, 1.529, -3.243], [-8.647, 0.0, -3.243], [-4.324, 0.0, -3.243], [0.0, 0.0, -3.243], [-8.647, 4.586, -1.081], [-4.324, 4.586, -1.081], [0.0, 4.586, -1.081], [-6.486, 3.057, -1.081], [-2.162, 3.057, -1.081], [-10.809, 3.057, -1.081], [-6.486, 1.529, 1.081], [-2.162, 1.529, 1.081], [-10.809, 1.529, 1.081], [-4.324, 0.0, 1.081], [0.0, 0.0, 1.081], [-8.647, 0.0, 1.081], [-4.324, 4.586, 3.243], [0.0, 4.586, 3.243], [-8.647, 4.586, 3.243], [-2.162, 3.057, 3.243], [-10.809, 3.057, 3.243], [-6.486, 3.057, 3.243], [-2.162, 1.529, 5.405], [-10.809, 1.529, 5.405], [-6.486, 1.529, 5.405], [0.0, 0.0, 5.405], [-8.647, 0.0, 5.405], [-4.324, 0.0, 5.405], [-4.329, 4.578, 7.553], [-8.638, 4.579, 7.554], [-2.159, 3.067, 7.552], [-10.807, 3.066, 7.552], [0.002, 4.577, 7.562], [-6.483, 3.045, 7.592], [-8.617, 0.061, 9.649], [-4.347, 0.062, 9.648], [-12.966, 6.086, 9.718], [-2.139, 1.509, 9.709], [-10.826, 1.51, 9.709], [-6.483, 1.577, 9.832], [-8.642, 4.539, 11.77], [-4.32, 4.54, 11.766], [-12.966, 4.567, 11.922], [-10.806, 2.956, 11.97], [-2.155, 2.956, 11.97], [-6.482, 2.834, 12.238], [-3.196, 0.742, 12.915], [-9.771, 0.74, 12.919], [-5.054, 2.214, 14.387], [-7.912, 2.212, 14.39], [-1.513, 2.238, 14.413], [-11.449, 2.239, 14.416], [-11.485, 5.209, 14.445], [-1.484, 5.209, 14.443], [-4.977, 5.22, 14.443], [-7.987, 5.219, 14.445], [-3.229, 0.682, 15.753], [-9.738, 0.678, 15.758], [-3.239, 3.701, 15.814], [-9.727, 3.706, 15.819], [-12.971, 0.702, 15.961], [-6.48, 0.649, 15.964], [-12.971, 3.674, 15.99], [-6.48, 3.718, 15.999], [-1.663, 5.256, 17.336], [-4.797, 5.256, 17.331], [-11.31, 5.256, 17.337], [-8.161, 5.256, 17.33], [-8.167, 2.178, 17.348], [-4.795, 2.178, 17.349], [-1.673, 2.182, 17.376], [-11.298, 2.182, 17.376], [-12.976, 0.655, 18.808], [-9.727, 0.65, 18.852], [-6.478, 0.66, 18.786], [-3.239, 0.651, 18.859], [-12.976, 3.728, 18.809], [-9.725, 3.73, 18.844], [-6.477, 3.719, 18.786], [-3.241, 3.728, 18.85], [-1.627, 2.191, 20.302], [-11.345, 2.192, 20.29], [-8.1, 2.191, 20.279], [-4.862, 2.19, 20.291], [-1.628, 5.245, 20.303], [-11.348, 5.246, 20.29], [-8.095, 5.245, 20.279], [-4.863, 5.245, 20.29], [-12.968, 0.653, 21.727], [-9.72, 0.652, 21.775], [-6.485, 0.652, 21.723], [-3.249, 0.658, 21.797], [-12.969, 3.726, 21.737], [-9.719, 3.73, 21.774], [-6.484, 3.726, 21.732], [-3.249, 3.722, 21.797]]}, "structure_relaxed_in_r2scan": {"lattice_angstrom": [[0.0, 6.115, 0.0], [-12.971, 0.0, 0.0], [-1.078, -0.007, 42.874]], "species": ["Au", "Au", "Au", "Au", "Au", "Au", "Au", "Au", "Cu", "Cu", "Cu", "Cu", "Cu", "Cu", "Cu", "Cu", "Au", "Au", "Au", "Au", "Au", "Au", "Au", "Au", "Au", "Au", "Zn", "Zn", "Zn", "Te", "Te", "Te", "Te", "Zn", "Te", "Te", "Zn", "Zn", "Zn", "Te", "Te", "Te", "Zn", "Zn", "Te", "Zn", "Zn", "Zn", "Te", "Te", "Te", "Te", "Te", "Zn", "Zn", "Zn", "Te", "Te", "Te", "Zn", "Zn", "Zn", "Te", "Te", "Te", "Zn", "Zn", "Zn", "Te", "Te", "Te", "Zn", "Zn", "Zn", "Te", "Te", "Te", "Zn", "Zn", "Zn", "Te", "Te", "Te", "Zn", "Zn", "Zn", "Te", "Te", "Zn", "Zn", "Te", "Zn", "Zn", "Zn", "Zn", "Te", "Te", "Te", "Te", "Te", "Te", "Zn", "Zn", "Zn", "Au", "Au", "Au", "Au", "Au", "Au", "Au", "Au", "Au", "Au", "Cu", "Cu", "Cu", "Cu", "Cu", "Cu", "Cu", "Cu", "Au", "Au", "Au", "Au", "Au", "Au", "Au", "Au", "Cu", "Cu", "Cu", "Cu", "Cu", "Cu", "Cu", "Cu", "Au", "Au", "Au", "Au", "Au", "Au", "Au", "Au", "Cu", "Cu", "Cu", "Cu", "Cu", "Cu", "Cu", "Cu"], "cartesian_positions_angstrom": [[-10.329, 2.18, -19.574], [-6.963, 2.186, -19.567], [-0.474, 2.178, -19.54], [-3.863, 2.184, -19.531], [-10.332, 5.262, -19.517], [-3.876, 5.27, -19.53], [-0.448, 5.272, -19.516], [-6.986, 5.258, -19.53], [-2.165, 3.751, -18.2], [-8.658, 3.68, -18.181], [-2.166, 0.637, -18.154], [-8.65, 0.687, -18.145], [-11.907, 3.7, -17.972], [-5.397, 3.716, -17.974], [-11.887, 0.684, -17.913], [-5.419, 0.671, -17.918], [-0.682, 5.222, -16.592], [-10.15, 5.193, -16.6], [-3.65, 5.227, -16.596], [-7.154, 5.19, -16.603], [-10.158, 2.229, -16.598], [-7.144, 2.234, -16.601], [-3.595, 2.224, -16.575], [-0.741, 2.221, -16.579], [-5.46, 0.738, -15.086], [-11.853, 0.739, -15.083], [-2.177, 2.893, -14.452], [-10.824, 2.973, -14.148], [-6.493, 2.97, -14.151], [-8.654, 4.573, -14.056], [-4.344, 4.585, -13.887], [-12.967, 4.582, -13.881], [-2.165, 1.616, -11.998], [-8.652, 6.107, -11.884], [-10.797, 1.539, -11.86], [-6.505, 1.539, -11.861], [-0.034, 0.086, -11.79], [-4.297, 0.086, -11.792], [-2.164, 3.076, -9.776], [-8.649, 4.598, -9.711], [-12.978, 4.598, -9.693], [-4.321, 4.598, -9.694], [-10.806, 3.083, -9.709], [-6.492, 3.083, -9.71], [-2.163, 1.547, -7.59], [-8.648, 6.127, -7.557], [-0.011, 6.128, -7.547], [-4.315, 6.128, -7.547], [-10.814, 1.532, -7.56], [-6.483, 1.532, -7.561], [0.0, 4.586, -5.405], [-8.647, 4.586, -5.405], [-4.324, 4.586, -5.405], [-10.809, 3.057, -5.405], [-6.486, 3.057, -5.405], [-2.162, 3.057, -5.405], [-10.809, 1.529, -3.243], [-6.486, 1.529, -3.243], [-2.162, 1.529, -3.243], [-8.647, 0.0, -3.243], [-4.324, 0.0, -3.243], [0.0, 0.0, -3.243], [-8.647, 4.586, -1.081], [-4.324, 4.586, -1.081], [0.0, 4.586, -1.081], [-6.486, 3.057, -1.081], [-2.162, 3.057, -1.081], [-10.809, 3.057, -1.081], [-6.486, 1.529, 1.081], [-2.162, 1.529, 1.081], [-10.809, 1.529, 1.081], [-4.324, 0.0, 1.081], [0.0, 0.0, 1.081], [-8.647, 0.0, 1.081], [-4.324, 4.586, 3.243], [0.0, 4.586, 3.243], [-8.647, 4.586, 3.243], [-2.162, 3.057, 3.243], [-10.809, 3.057, 3.243], [-6.486, 3.057, 3.243], [-2.162, 1.529, 5.405], [-10.809, 1.529, 5.405], [-6.486, 1.529, 5.405], [0.0, 0.0, 5.405], [-8.647, 0.0, 5.405], [-4.324, 0.0, 5.405], [-4.329, 4.582, 7.536], [-8.639, 4.582, 7.536], [-2.154, 3.076, 7.551], [-10.815, 3.076, 7.55], [0.001, 4.59, 7.555], [-6.484, 3.054, 7.59], [-8.613, 0.075, 9.627], [-4.353, 0.076, 9.628], [-12.968, 6.1, 9.724], [-2.144, 1.527, 9.695], [-10.821, 1.527, 9.693], [-6.483, 1.604, 9.82], [-8.651, 4.563, 11.708], [-4.31, 4.569, 11.714], [-12.966, 4.559, 11.884], [-10.796, 2.961, 11.977], [-2.16, 2.96, 11.981], [-6.474, 2.872, 12.271], [-3.191, 0.725, 12.905], [-9.768, 0.725, 12.901], [-5.055, 2.212, 14.39], [-7.912, 2.208, 14.395], [-1.508, 2.22, 14.421], [-11.462, 2.215, 14.418], [-11.476, 5.182, 14.412], [-1.5, 5.178, 14.421], [-5.0, 5.216, 14.415], [-7.965, 5.211, 14.407], [-3.233, 0.66, 15.735], [-9.736, 0.666, 15.727], [-3.254, 3.704, 15.791], [-9.716, 3.696, 15.784], [-12.972, 0.677, 15.96], [-6.484, 0.629, 15.967], [-12.964, 3.668, 15.995], [-6.486, 3.737, 16.012], [-1.663, 5.248, 17.34], [-4.778, 5.259, 17.339], [-11.292, 5.251, 17.325], [-8.198, 5.262, 17.324], [-8.18, 2.168, 17.347], [-4.788, 2.174, 17.341], [-1.688, 2.176, 17.378], [-11.29, 2.17, 17.382], [-12.98, 0.628, 18.823], [-9.731, 0.642, 18.892], [-6.476, 0.674, 18.79], [-3.238, 0.648, 18.887], [-12.975, 3.742, 18.811], [-9.728, 3.725, 18.866], [-6.479, 3.696, 18.766], [-3.242, 3.721, 18.875], [-1.62, 2.193, 20.338], [-11.347, 2.194, 20.337], [-8.112, 2.194, 20.337], [-4.864, 2.191, 20.337], [-1.661, 5.232, 20.368], [-11.35, 5.232, 20.336], [-8.066, 5.231, 20.305], [-4.866, 5.231, 20.336], [-12.967, 0.646, 21.78], [-9.718, 0.626, 21.852], [-6.492, 0.652, 21.787], [-3.255, 0.672, 21.885], [-12.97, 3.724, 21.806], [-9.724, 3.746, 21.865], [-6.487, 3.72, 21.8], [-3.252, 3.701, 21.908]]}}], "notes_on_the_results": {"notes": ["the search could add or remove atoms at the chemical potentials given, as if from a reservoir, and the interface energy includes what that gained; had the two crystals been their only source, with pure elements left over, the same cells would give 0.84 J/m², or less if those elements reacted in turn", "the calculated gap is 0.2 to 0.4 eV narrower than the measured one"]}, "run_times": ["structure search with the learned potential PET-MAD, 6 runs (102 to 195 atoms): 346 to 1,021 s each on 16 vCPUs (AMD EPYC, Intel Xeon).", "r²SCAN relaxation in our DFT code, 4 runs (102 to 162 atoms): 96 to 306 s each on 16 vCPUs (AMD EPYC).", "r²SCAN single point in our DFT code (102 atoms): 1,147 s on 16 vCPUs (Intel Xeon).", "r²SCAN single point in our DFT code (104 atoms): 221 s on 16 vCPUs (Intel Xeon).", "r²SCAN single point in our DFT code, 2 runs (154 to 162 atoms): 142 to 213 s each on 60 vCPUs (AMD EPYC)."]}